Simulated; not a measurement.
{"formula": "Ti4Nb3In", "space_group": "P4/mmm", "property": "optical response and colour of a metal", "method": {"name": "r²SCAN", "program": "dft", "known_error": "In our tests on 21 metals, its reflectance near 633 nm missed the measured one by 4 percentage points in the median, but by 19 to 28 in copper, TiN and AuAl₂, and in an earlier test by 38 in VN."}, "notes": ["The spectrum is that of independent particles, without local fields or spin–orbit coupling. The free electrons' damping isn't calculated, but taken as 0.1 eV. The transitions between bands are smeared by 0.1 eV, and their lifetimes, which would smooth peaks and dips, are left out.", "A reflectance is a flat surface's at normal incidence, and the colour is that of its mirror reflection in daylight. They and ε are means over polarisations. The film is free-standing and has that mean ε, and the sunlight is AM1.5G. The sphere is far smaller than the wavelength, and a value for a range is a mean over photon energy. The dip is the lowest clear local minimum from 390 to 750 nm, and its place is only rough.", "These are the figures of the magnetic order that is given, and can change much with that order. The plasma energy and colour can be far off if the moments are false.", "The lowest plasmon is taken as the first energy at which ε₁ rises through zero with an ε₂ under 2, or under 5 if that zero is sharp. The strongest peak of energy loss can lie far higher. Over 8 eV ε₁ often grazes zero, so the plasmon can be many eV wide, and another zero could have counted. Its energy hasn't been tested against measurement.", "The remaining notes are on the crystal's structure and ground state.", "r²SCAN can give a metal moments that are too large, or that the real one lacks, and can choose the wrong order."], "structure": {"cell": {"a": 4.636, "c": 6.643}, "sites": [["Ti", "4i", 0, 0.5, 0.2384], ["Nb", "1a", 0, 0, 0], ["Nb", "1b", 0, 0, 0.5], ["Nb", "1c", 0.5, 0.5, 0], ["In", "1d", 0.5, 0.5, 0.5]], "relaxed_in": "r²SCAN", "starting_structure": "a calculated one from the Alexandria database"}, "values": {"unscreened_plasma_energy_of_free_electrons_eV": 3.17, "least_unscreened_plasma_energy_over_polarisations_eV": 3.1, "polarisation_of_plasmon_and_onset": "none, as they are those of the mean ε", "lowest_plasmon_eV": 18.17, "interband_onset_eV": null, "reflectance_percent": {"450 nm": 48, "550 nm": 56, "633 nm": 60, "650 nm": 61}, "permittivity_at_633_nm": {"ε1": -6.2, "ε2": 21}, "dip_in_reflectance": {"wavelength_nm": 460, "reflectance_percent": 48}, "interband_ε2": {"0.5 eV": 101, "0.75 eV": 86, "1 eV": 60, "1.25 eV": 42, "1.5 eV": 31, "2 eV": 20, "3 eV": 17, "5 eV": 9.7}, "plasmonic_quality_−ε1/ε2_at_633_nm": 0.3, "colour_CIELAB": {"L*": 80, "a*": 2, "b*": 8, "C*": 8}, "sunlight_absorbed_by_an_opaque_piece_percent": 36, "daylight_through_a_10_nm_film_percent": 25, "width_of_hyperbolic_range_eV": 0.0, "absorption_of_a_small_sphere_in_water_um2_per_um3": {"400 to 700 nm": 15, "700 to 1350 nm": 3.8}, "mean_interband_ε2_from_800_to_2500_nm": 62}, "ground_state": {"method": "r²SCAN", "program": "dft", "energy_above_hull_meV_per_atom": 37, "magnetic_order": "antiferromagnetic"}, "notes_on_the_results": {"notes": ["The free electrons' plasma energy is 3.17 eV (3.2 across c and 3.1 along c). The mean ε₁ first rises through zero at 2.60 eV, but with an ε₂ of 15 that is too damped to count as a plasmon. The lowest zero that is sharp, or has little loss, is the plasmon at 18.17 eV.", "The mean ε₂ of the transitions between bands is already over 1 at 0.3 eV, the lowest energy that is looked at, so no onset is given. A clear window, in which it stays under 1 just above the plasmon, is looked for only where the plasmon lies under 5 eV.", "The absorption of a small sphere of it in water has no strong, clear peak between 0.5 and 5 eV, but rises to 50 μm² per μm³ by 5 eV. The sphere's plasmon needs ε₁ near −3.5 and a small ε₂.", "From 3.03 eV to 3.70 eV, ε₁ is negative for one polarisation and positive for another, and that is the widest of several such stretches. But to count as hyperbolic it has to be larger in size than ε₂ in both, and no such range is 0.05 eV wide. Within that stretch it comes nearest at 3.61 eV, where ε is −1.9 + 17i across c and 2.0 + 17i along c."]}, "run_times": {"this_property": ["r²SCAN single point with independent-particle optics (8 atoms, 640 k-points, 320-point k-mesh for the optics, 130 bands, k·p interpolation between the k-points, spin-polarised): 3.1 min on 4 vCPUs (AMD EPYC)."]}}